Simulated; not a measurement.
{"material": "amorphous SiO₂/largely crystalline HfO₂ with an oxide layer of 75% Te and 25% Ga", "family": "dipole layers between amorphous silica and largely crystalline hafnia", "design": {"dopant": "Ga", "codopant": "Te", "share": 75}, "added_cations_1e14_per_cm2": {"Ga": 1.81, "Te": 5.44}, "method": "Learned potentials made this structure. NEP89 quenched the two films, and PET-MAD relaxed them, and then, with every mass set to 25 u, melted the middle of the stack at 5000 K, held it at 3200 K for 4.5 ps, cooled it to 1400 K in 9 ps and then to 100 K, and relaxed it. r²SCAN at 500 eV (PAW, Γ point, dipole correction) then relaxed it for up to 12 steps, towards 0.12 eV/Å. Atoms tagged 0 stayed where the potentials put them, and those tagged 2 moved as one body. The undoped stacks' and crystalline oxides' values were calculated beforehand in the DFT code, with the same PAW files. A threshold shift is the vacuum step of a blank, which is the same stack with a layer of HfO₂, less this stack's.", "check_against_measurements": "This method missed its check: for six elements, differences between mean shifts were 0.32 V off, where 0.25 was allowed and predicting no change gives 0.44. That supports a large change's direction, and not its size. The other quantities are unchecked. No measured shift was compared for Ga. No measured shift was compared for Te.", "limits": "There is no silicon channel, gate metal or fixed charge, and the layer was put at the interface by hand. The potentials have no explicit long-range electrostatics. PET-MAD's energies favour large dipoles more than r²SCAN's do, so it probably exaggerates differences between layers. The slab's free faces can set its gap. The melt's height is fixed by an assumed volume for each oxide, which the added thickness mostly repeats.", "note": "This is one small glass. Its step scatters from glass to glass by 0.6 to 1.2 V, depending on the layer, so only the mean of many is a prediction. A state's shares are as the DFT code divides it among the atoms, and another division would give other shares.", "zero_of_the_shifts": "The blank only adds HfO₂ to HfO₂, which should shift nothing, yet its vacuum step lies 0.26 ± 0.05 V from that of the stack with no layer, for an unknown cause. So the zero of these shifts is unsure by about that much, and those from the blank were mostly more negative than the measured ones.", "threshold_shift_of_all_cells_V": {"mean": -0.64, "standard_error": 0.068, "cells": 127, "mean_from_the_stack_with_no_layer": -0.374}, "r2SCAN": {"vacuum_step_hafnia_less_silica_eV": -0.943, "slab_gap_eV": 3.622, "highest_filled_state_shares": {"O": 0.84, "Si": 0.0, "Hf": 0.02, "Te": 0.13, "Ga": 0.01}, "lowest_empty_state_shares": {"O": 0.47, "Si": 0.0, "Hf": 0.05, "Te": 0.34, "Ga": 0.13}, "threshold_shift_V": -0.44, "largest_force_left_eV_per_angstrom": 0.11, "dopants": {"Ga": {"effective_coordination_number": 4.2, "oxygen_bond_angstrom": 1.893, "share_of_its_oxygens_on_Si": 0.0, "share_of_its_oxygens_on_Hf": 0.67}, "Te": {"effective_coordination_number": 3.24, "oxygen_bond_angstrom": 1.917, "share_of_its_oxygens_on_Si": 0.2, "share_of_its_oxygens_on_Hf": 0.6}}, "Si_O_Si_bridges": 45, "oxygens_on_one_Si": 6, "O_O_bonds": 0}, "structure_from_the_learned_potentials": {"cell_angstrom": [10.5, 10.5, 30.0], "elements": "O O O O O O O O Si O Si O O O Si O Si O O Si O Si O O Si Si Si O O O Si O O O Si O Si O O O Si O O O O O O O O Si Si Si Si O Si O O O O Si O O Si O Si O Si O O O Si Si Hf O O Hf Hf O O O O Hf O O O O O Hf O Hf O O O O Hf O O Hf O Hf O Hf O O O O O O Hf O O O O Hf Hf Hf O Hf O O Hf O O O Hf O Hf O O O Hf Hf O O Hf O Hf O O O Hf O Hf O Te Ga O O Ga O O Te Te O O O O O O Te O O Te O Te O O", "tags": "00101010110110110010100000011110010101010110100010100010111100111010101121212222121221211112112121121212221122221211212211212212212211211112121111111111111111111111111", "positions_angstrom": [[5.346, 7.885, 5.656], [6.791, 5.822, 6.057], [7.336, 9.313, 12.396], [0.037, 2.566, 6.872], [8.936, 5.76, 12.481], [3.437, 4.273, 8.291], [7.534, 5.281, 10.226], [1.665, 0.792, 5.904], [3.427, 9.645, 12.287], [6.045, 0.487, 10.225], [1.586, 2.216, 6.666], [6.558, 6.838, 12.248], [9.51, 0.396, 12.395], [2.336, 8.826, 7.402], [7.598, 0.507, 9.709], [10.008, 4.596, 9.632], [7.77, 0.373, 6.505], [4.191, 5.452, 6.032], [6.604, 4.355, 12.342], [1.474, 7.513, 7.879], [5.392, 2.056, 12.273], [8.383, 5.905, 6.326], [7.542, 0.557, 8.1], [5.347, 9.317, 7.852], [9.937, 8.491, 6.116], [5.214, 8.133, 8.967], [2.143, 9.734, 6.041], [3.229, 6.351, 11.503], [4.796, 8.794, 12.364], [3.832, 8.234, 9.761], [8.939, 1.882, 11.978], [5.153, 6.782, 8.052], [8.458, 3.424, 8.191], [0.893, 5.262, 11.516], [2.932, 2.97, 9.106], [3.634, 0.41, 11.317], [5.375, 6.476, 6.455], [8.443, 4.563, 16.199], [8.534, 5.994, 7.951], [2.21, 8.742, 11.675], [9.028, 3.075, 6.693], [7.878, 2.279, 13.148], [9.751, 8.25, 12.338], [8.937, 9.77, 6.206], [9.27, 7.052, 14.762], [9.098, 7.178, 5.579], [3.725, 9.862, 5.6], [1.899, 6.135, 7.099], [8.578, 9.782, 10.234], [8.52, 4.809, 9.062], [6.212, 8.326, 11.771], [2.922, 4.879, 6.86], [5.168, 9.394, 6.224], [10.449, 7.977, 7.57], [8.851, 9.504, 11.837], [0.84, 8.941, 5.337], [6.315, 8.224, 10.135], [10.146, 2.93, 11.773], [8.214, 1.797, 10.513], [0.418, 3.942, 10.757], [6.382, 10.398, 5.791], [2.355, 1.893, 8.052], [2.631, 7.594, 10.601], [4.255, 2.442, 9.874], [6.396, 2.988, 13.137], [8.192, 1.866, 5.997], [4.867, 1.372, 10.912], [2.261, 3.598, 6.068], [1.53, 7.241, 9.483], [8.988, 4.465, 5.842], [9.838, 6.88, 13.275], [7.462, 5.58, 11.826], [3.938, 2.47, 24.238], [1.475, 7.736, 20.996], [2.649, 4.224, 24.608], [5.13, 5.008, 15.632], [1.272, 4.222, 23.138], [0.15, 9.473, 22.841], [7.93, 5.966, 22.647], [7.924, 9.468, 22.647], [1.746, 3.22, 10.176], [3.934, 9.47, 24.239], [9.095, 6.577, 18.379], [5.403, 5.972, 22.84], [5.089, 7.721, 24.659], [1.295, 5.933, 19.171], [2.676, 9.471, 22.655], [5.337, 4.362, 19.291], [0.963, 7.773, 17.124], [8.28, 6.524, 16.428], [9.449, 4.629, 20.785], [7.894, 7.719, 24.599], [7.122, 0.674, 20.934], [7.533, 1.244, 17.35], [1.272, 7.724, 23.14], [1.469, 9.31, 19.001], [2.644, 0.721, 24.61], [2.745, 9.516, 20.53], [0.974, 6.553, 13.566], [3.94, 5.97, 24.236], [3.676, 3.183, 18.715], [6.523, 4.222, 23.133], [1.756, 1.73, 18.669], [10.335, 7.723, 24.663], [5.09, 4.221, 24.66], [2.646, 7.724, 24.611], [9.217, 9.84, 18.956], [3.985, 7.771, 20.859], [9.183, 9.47, 24.231], [2.68, 5.974, 22.654], [0.152, 2.473, 22.842], [5.399, 9.473, 22.843], [4.143, 0.7, 20.374], [9.185, 2.472, 24.231], [5.266, 7.688, 19.368], [2.837, 2.366, 20.522], [5.086, 0.722, 24.662], [5.463, 0.572, 18.888], [7.893, 0.724, 24.596], [10.333, 0.722, 24.66], [0.274, 7.624, 19.164], [3.999, 9.215, 18.656], [7.896, 4.224, 24.608], [9.266, 7.744, 20.631], [6.516, 0.723, 23.13], [7.927, 2.48, 22.648], [7.972, 9.334, 20.517], [0.155, 5.974, 22.847], [10.337, 4.22, 24.662], [1.686, 0.718, 21.095], [1.27, 0.722, 23.138], [9.184, 5.97, 24.234], [8.321, 3.706, 18.799], [4.382, 1.03, 17.28], [6.519, 7.722, 23.13], [6.129, 2.408, 19.371], [2.774, 5.949, 20.533], [3.034, 10.104, 13.789], [9.758, 2.077, 20.136], [2.678, 2.469, 22.656], [8.085, 6.059, 20.294], [5.4, 2.473, 22.842], [7.831, 2.585, 20.535], [6.554, 6.083, 18.957], [10.432, 3.723, 19.435], [2.475, 9.053, 17.419], [6.761, 4.355, 20.954], [1.436, 3.924, 20.843], [7.576, 3.285, 17.165], [6.725, 7.704, 20.956], [5.824, 3.947, 17.225], [1.353, 0.15, 14.577], [2.898, 2.214, 17.23], [3.981, 4.216, 20.854], [5.723, 3.421, 14.529], [8.049, 8.816, 16.627], [6.371, 6.457, 15.913], [3.383, 7.772, 16.349], [1.448, 1.938, 14.403], [2.157, 6.38, 16.037], [4.089, 6.053, 18.997], [2.043, 0.078, 16.382], [2.328, 5.301, 12.832], [6.543, 9.363, 19.038], [8.908, 10.355, 17.152], [3.368, 4.994, 16.665], [3.497, 6.008, 14.329]]}, "structure_after_r2SCAN": {"cell_angstrom": [10.5, 10.5, 30.0], "elements": "O O O O O O O O Si O Si O O O Si O Si O O Si O Si O O Si Si Si O O O Si O O O Si O Si O O O Si O O O O O O O O Si Si Si Si O Si O O O O Si O O Si O Si O Si O O O Si Si Hf O O Hf Hf O O O O Hf O O O O O Hf O Hf O O O O Hf O O Hf O Hf O Hf O O O O O O Hf O O O O Hf Hf Hf O Hf O O Hf O O O Hf O Hf O O O Hf Hf O O Hf O Hf O O O Hf O Hf O Te Ga O O Ga O O Te Te O O O O O O Te O O Te O Te O O", "tags": "00101010110110110010100000011110010101010110100010100010111100111010101121212222121221211112112121121212221122221211212211212212212211211112121111111111111111111111111", "positions_angstrom": [[5.346, 7.885, 5.656], [6.791, 5.822, 6.057], [7.344, 9.343, 12.386], [0.037, 2.566, 6.872], [8.976, 5.791, 12.472], [3.437, 4.273, 8.291], [7.546, 5.273, 10.238], [1.665, 0.792, 5.904], [3.437, 9.669, 12.312], [6.053, 0.507, 10.224], [1.586, 2.216, 6.666], [6.593, 6.862, 12.248], [9.52, 0.41, 12.385], [2.336, 8.826, 7.402], [7.604, 0.521, 9.712], [10.012, 4.598, 9.626], [7.77, 0.373, 6.505], [4.191, 5.452, 6.032], [6.651, 4.385, 12.389], [1.474, 7.513, 7.879], [5.42, 2.104, 12.261], [8.383, 5.905, 6.326], [7.542, 0.557, 8.1], [5.347, 9.317, 7.852], [9.937, 8.491, 6.116], [5.214, 8.133, 8.967], [2.143, 9.734, 6.041], [3.248, 6.37, 11.474], [4.805, 8.807, 12.385], [3.829, 8.264, 9.742], [8.953, 1.898, 11.981], [5.153, 6.782, 8.052], [8.458, 3.424, 8.191], [0.933, 5.269, 11.492], [2.932, 2.97, 9.106], [3.664, 0.426, 11.336], [5.375, 6.476, 6.455], [8.462, 4.603, 16.242], [8.534, 5.994, 7.951], [2.232, 8.764, 11.678], [9.028, 3.075, 6.693], [7.897, 2.284, 13.16], [9.761, 8.28, 12.341], [8.937, 9.77, 6.206], [9.349, 7.049, 14.772], [9.098, 7.178, 5.579], [3.725, 9.862, 5.6], [1.899, 6.135, 7.099], [8.585, 9.79, 10.222], [8.52, 4.809, 9.062], [6.218, 8.346, 11.779], [2.922, 4.879, 6.86], [5.168, 9.394, 6.224], [10.449, 7.977, 7.57], [8.86, 9.524, 11.827], [0.84, 8.941, 5.337], [6.31, 8.236, 10.139], [10.152, 2.952, 11.772], [8.224, 1.808, 10.517], [0.429, 3.954, 10.753], [6.382, 10.398, 5.791], [2.355, 1.893, 8.052], [2.642, 7.62, 10.598], [4.257, 2.451, 9.871], [6.421, 3.006, 13.159], [8.192, 1.866, 5.997], [4.882, 1.395, 10.918], [2.261, 3.598, 6.068], [1.538, 7.261, 9.482], [8.988, 4.465, 5.842], [9.881, 6.908, 13.265], [7.495, 5.599, 11.835], [3.912, 2.551, 24.279], [1.44, 7.84, 21.036], [2.622, 4.304, 24.649], [5.139, 5.083, 15.576], [1.246, 4.303, 23.179], [0.124, 9.553, 22.882], [7.904, 6.046, 22.688], [7.898, 9.548, 22.688], [1.743, 3.212, 10.167], [3.908, 9.551, 24.279], [9.077, 6.643, 18.399], [5.377, 6.052, 22.881], [5.062, 7.801, 24.7], [1.214, 5.962, 19.313], [2.65, 9.551, 22.696], [5.294, 4.457, 19.3], [1.089, 7.669, 17.212], [8.313, 6.568, 16.434], [9.432, 4.724, 20.825], [7.868, 7.8, 24.64], [7.086, 0.748, 20.947], [7.442, 1.274, 17.507], [1.245, 7.804, 23.181], [1.457, 9.348, 18.997], [2.617, 0.801, 24.65], [2.702, 9.608, 20.556], [1.028, 6.608, 13.487], [3.914, 6.051, 24.277], [3.594, 3.325, 18.72], [6.497, 4.303, 23.174], [1.761, 1.768, 18.714], [10.309, 7.804, 24.704], [5.064, 4.302, 24.701], [2.62, 7.804, 24.652], [9.214, 9.87, 18.98], [3.955, 7.879, 20.907], [9.157, 9.551, 24.272], [2.654, 6.055, 22.695], [0.126, 2.553, 22.883], [5.373, 9.553, 22.884], [4.118, 0.763, 20.36], [9.158, 2.552, 24.272], [5.241, 7.776, 19.425], [2.838, 2.427, 20.555], [5.06, 0.802, 24.703], [5.487, 0.65, 18.892], [7.867, 0.804, 24.636], [10.307, 0.802, 24.7], [0.246, 7.679, 19.235], [4.001, 9.275, 18.642], [7.87, 4.304, 24.649], [9.233, 7.805, 20.67], [6.49, 0.803, 23.171], [7.9, 2.56, 22.688], [7.951, 9.404, 20.561], [0.129, 6.054, 22.888], [10.311, 4.301, 24.702], [1.661, 0.79, 21.128], [1.243, 0.803, 23.179], [9.158, 6.05, 24.274], [8.23, 3.818, 18.86], [4.352, 1.151, 17.334], [6.492, 7.803, 23.17], [6.044, 2.504, 19.432], [2.758, 6.037, 20.588], [3.022, 10.172, 13.793], [9.696, 2.168, 20.166], [2.652, 2.549, 22.697], [8.045, 6.124, 20.329], [5.374, 2.553, 22.883], [7.775, 2.667, 20.572], [6.514, 6.175, 18.984], [10.416, 3.803, 19.502], [2.516, 9.101, 17.436], [6.724, 4.446, 20.99], [1.386, 3.939, 20.88], [7.526, 3.386, 17.226], [6.699, 7.782, 21.0], [5.781, 4.03, 17.231], [1.319, 0.077, 14.615], [2.86, 2.298, 17.276], [3.948, 4.294, 20.884], [5.753, 3.429, 14.558], [8.119, 8.9, 16.619], [6.416, 6.491, 15.875], [3.358, 7.951, 16.154], [1.255, 1.854, 14.439], [2.194, 6.494, 15.998], [4.04, 6.161, 19.053], [2.024, 0.101, 16.402], [2.364, 5.33, 12.809], [6.542, 9.42, 19.075], [8.87, 10.46, 17.216], [3.415, 5.193, 16.707], [3.624, 5.977, 14.237]]}, "run_times": ["melt and quench of 2 cells with the learned potential PET-MAD, 64 runs (167 atoms): 2,304 to 5,700 s each on 4 vCPUs (AMD EPYC, Intel Xeon).", "r²SCAN relaxation, 128 runs (167 atoms): 124 to 1,288 s each on 16 vCPUs (AMD EPYC, Intel Xeon).", "HSE06 single point, 3 runs (167 atoms): 437 to 602 s each on 16 vCPUs (AMD EPYC)."]}